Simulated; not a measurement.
{"formula": "PdInBi", "space_group": "F-43m", "property": "relaxed structure and formation energy", "method": {"name": "r²SCAN", "program": "dft", "known_error": "On compounds other than oxides and halides in our tests, it missed measured formation enthalpies by 0.06 eV per atom and volumes by 1.6% on average. Its competing phases and elements may have used any of our builds. Put on one zero, their energies agreed within 0.13 meV per atom in nine of ten, but about one magnetic run in fifty ended in another state."}, "notes": ["A learned potential took the relaxation's first steps, and DFT finished it. No distortion of lower symmetry was looked for, except any that an order of spins or orbitals brings, so the crystal may be unstable against one.", "The values with spin–orbit coupling rest on a further run, with no atom moved. All the others leave it out. In our tests on four compounds of Pb, formation energies lay 0.12 eV per atom below measured enthalpies on average without the coupling, and 0.03 below with it.", "The hull is built from a list of measured and predicted phases of these elements, in the same method. Most of those were relaxed by a learned potential and then loosely by DFT, which in a few left the potential's cell as it was.", "In our tests the cohesive energies of 22 transition metals missed by 0.4 eV per atom on average, and a compound carries its elements' errors in proportion.", "Without spin–orbit coupling, which lowers free atoms of Tl, Pb, Bi and Po, the cohesive energy is too high.", "The states at the Fermi level are averaged over about 0.1 eV.", "The formation energy is relative to fcc Pd (ferromagnetic in r²SCAN, unlike the real metal; the moments lower that metal by about 10 meV per Pd atom), tetragonal In and rhombohedral Bi.", "Our list of phases has no other structure of this formula, so none was compared."], "structure": {"cell": {"a": 6.614}, "sites": [["Pd", "4a", 0, 0, 0], ["In", "4c", 0.25, 0.25, 0.25], ["Bi", "4d", 0.75, 0.75, 0.75]], "relaxed_in": "r²SCAN", "before_relaxation": {"source": "a calculated one from the Alexandria database", "space_group": "F-43m", "cell": {"a": 6.679}, "sites": [["Pd", "4a", 0, 0, 0], ["In", "4c", 0.25, 0.25, 0.25], ["Bi", "4d", 0.75, 0.75, 0.75]]}}, "values": {"formation_energy_eV_per_atom": -0.315, "energy_above_hull_meV_per_atom": 67, "cohesive_energy_eV_per_atom": 3.24, "band_gap_eV": 0.0, "states_at_fermi_level_per_eV_per_atom": 0.36, "unenhanced_sommerfeld_coefficient_mJ_per_K2_per_mol_of_atoms": 0.84, "density_g_per_cm3": 9.88, "volume_Å3_per_atom": 24.11, "magnetic_order": "none", "formation_energy_with_spin_orbit_eV_per_atom": -0.291, "band_gap_with_spin_orbit_eV": 0.0, "states_at_fermi_level_with_spin_orbit_per_eV_per_atom": 0.39, "dimensions_of_bonding": 3, "is_polar": false, "nearest_neighbours_Å": {"Pd–Bi": 2.86, "Pd–In": 2.86}, "neighbours": {"Pd": "4 In at 2.86 Å and 4 Bi at 2.86 Å", "In": "4 Pd at 2.86 Å and 6 Bi at 3.31 Å", "Bi": "4 Pd at 2.86 Å and 6 In at 3.31 Å"}, "lowest_mixture_of_other_formulas": [{"formula": "Pd13In9", "space_group": "P-3m1", "share_of_atoms": 0.349, "formation_energy_eV_per_atom": -0.588, "structure_is_by_analogy": true}, {"formula": "Bi", "share_of_atoms": 0.333}, {"formula": "Pd2In3", "space_group": "P-3m1", "share_of_atoms": 0.318, "formation_energy_eV_per_atom": -0.556, "structure_is_from": "the Materials Project"}], "energy_above_that_mixture_meV_per_atom": 67}, "notes_on_the_results": {"notes": ["No lower state came from starting with parallel spins."]}, "run_times": {"relaxation_and_ground_state": ["The learned potential PET-MAD, first guess at the structure, which DFT may not use (3 atoms): 13 s on 4 vCPUs (AMD EPYC).", "r²SCAN single point, 4 runs (3 atoms): from 5 s (432 k-points, light settings) to 7 s (432 k-points, spin-polarised, light settings) on 4 vCPUs (AMD EPYC), summing to 25 s.", "r²SCAN relaxation, 2 runs (3 atoms, 4 steps): 8 s (8×8×8 k-mesh) and 15 s (14×14×14 k-mesh) on 4 vCPUs (AMD EPYC).", "r²SCAN single point with band energies (3 atoms, 9×9×9 k-mesh, bands at 108 k-points): 8 s on 4 vCPUs (AMD EPYC).", "r²SCAN single point with density of states (3 atoms, 12×12×12 k-mesh): 13 s on 4 vCPUs (AMD EPYC).", "r²SCAN+SOC single point with density of states (3 atoms, 12×12×12 k-mesh): 23 s on 4 vCPUs (AMD EPYC).", "Together these used 7.0 vCPU-minutes."]}}